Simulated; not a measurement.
{"formula": "SrCoAl2", "space_group": "Cmcm", "property": "orbital make-up of the electronic states", "method": {"name": "r²SCAN, with Löwdin's projections of the states", "program": "our DFT code", "known_error": "In our tests on 61 crystals, our DFT code and VASP agreed within 0.05 eV on a centre and 1 point on a share nine times in ten, but another choice of orbitals often changes a share by 10 to 60% of itself, and typically moves a centre by 0.1 eV, or by 0.3 for an early metal's d and 0.7 for a metal's p."}, "notes": ["Our DFT code projects the states on free atoms' orbitals, made orthogonal by Löwdin's method, and our own script averages over energy, so counts and shares are approximate.", "A shell's centre is the mean energy of the middle 80% of its filled states, over all its element's atoms, and its marks are the means around their 10% and 90% points. Its count includes its share of the bonds, so a formally empty shell has one too.", "Energies are from the Fermi level, and states are counted down to −12 eV, or −17 for Al 3p. A shell may have gaps between its marks, so its centre is a mean and needn't be a level. Weight in a distant band can pull a mark far out, and the centre too.", "Densities of states are of both spins, and are converged to about 5%, except beside narrow peaks and in dips. Those at the Fermi level are averaged over about 0.1 eV, so beside a steep edge they take in its tail.", "The rest of the states lies in shells that aren't named, such as most elements' outer s, or in no orbital, as between the atoms. Most metals' empty p shells aren't projected on, so their neighbours' counts and shares take in part of that weight.", "The empty d shell of Sr is projected on for the shares, and not for the counts.", "The d shell of Sr is wide enough to take in part of the neighbours' states, so its weight at the Fermi level can be too high.", "The remaining notes are on the crystal's structure and ground state.", "r²SCAN puts the magnetic metals Cr, Fe and Co too low in energy beside many of their compounds, so one that has been made can seem unstable, most of all where that element is among its competing phases."], "caution": "The crystal's structure or ground state is in some doubt; see the notes after the results.", "structure": {"cell": {"a": 4.109, "b": 11.392, "c": 7.146}, "sites": [["Sr", "4c", 0, 0.044, 0.25], ["Co", "4c", 0, 0.7772, 0.25], ["Al", "8f", 0, 0.3114, 0.0651]], "relaxed_in": "r²SCAN", "starting_structure": "a calculated one from the Alexandria database"}, "values": {"filled_shells": {"Co 3d": {"electrons_per_atom": 8.1, "centre_eV": -1.41, "lower_mark_eV": -2.7, "upper_mark_eV": -0.5}, "Al 3p": {"electrons_per_atom": 2.5, "centre_eV": -2.6, "lower_mark_eV": -6.0, "upper_mark_eV": -0.5}}, "states_at_the_fermi_level_per_eV_per_atom": 0.49, "mean_states_per_eV_per_atom_in_ranges_from_the_fermi_level": {"−1.5 to 0 eV": 1.21, "−0.3 to 0 eV": 0.68, "0 to 0.3 eV": 0.63, "0 to 1.5 eV": 0.46}, "shares_at_the_fermi_level_percent": {"Co 3d": 42, "Al 3p": 33, "Sr 4d": 16, "the rest": 9}, "states_at_the_fermi_level_per_eV_per_atom_of_its_element": {"Sr 4d": 0.31, "Co 3d": 0.83, "Al 3p": 0.32}}, "ground_state": {"method": "r²SCAN", "program": "our DFT code", "energy_above_hull_meV_per_atom": 162, "magnetic_order": "antiferromagnetic"}, "notes_on_the_results": {"notes": ["Within 1.5 eV of the Fermi level the density of states, per eV and atom and averaged over about 0.1 eV, is highest (2.02) at −1.35 eV. It stays above half of that from −1.63 to −0.93 eV, which reaches beyond those 1.5 eV. Within 1.5 eV of the Fermi level it is lowest (0.25) at the upper end of that range.", "The remaining notes are on the crystal's structure and ground state.", "Only some starts reach its moments, and DFT often gives such a metal moments that the real one lacks, so this one's may not be real."]}, "run_times": {"this_property": ["Our DFT code, r²SCAN single point with density of states, 2 runs (8 atoms, 405 k-points, 2,601-point k-mesh for the density of states, spin-polarised): 2.2 min each on 16 vCPUs (Intel Xeon).", "Of these, the runs added for the analysis of the shells (methods run: r²SCAN) used 36 vCPU-minutes.", "Of these, the runs added for the analysis of the Fermi level (methods run: r²SCAN) used 36 vCPU-minutes.", "A calculation may also rest on runs that weren't added for it."]}}